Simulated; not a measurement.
{"fragment": "N", "formula": "N", "covered_by": "hfac*, 3 in the cell, or 1.9 a nm²", "abbreviations": {"hfac": "hexafluoroacetylacetonate, C5HO2F6"}, "face": "Ir(111)", "about": "Part of a network of reactions for the thermal atomic layer deposition of Ir on itself. The slab was cut from the crystal at rev-vdW-DF2's lattice (a = 3.859 Å), and is 11.1 Å thick, with its lowest 67% of atoms held. In rev-vdW-DF2's tests of this slab with Cl, CO and an adatom, a finer k-mesh than the energies' moved an energy of adsorption by up to 0.02 eV (1.0%), a wider cell (where the site was the same) by 0.05 eV (2.3%), and more held layers by 0.06 eV (2.9%), where the percentages are of those energies' mean size.", "method": "Plane-wave PAW DFT in our DFT code. rev-vdW-DF2 made the structures and vibrations, from starts that learned potentials proposed, and r²SCAN+rVV10, optB88-vdW and RPBE are single points on those structures. optB88-vdW is close kin to rev-vdW-DF2, so their agreement shows little. RPBE has no dispersion, so it binds large fragments too weakly, to the slab and to each other. A star marks what is adsorbed. Energies are electronic, with no zero-point energy unless they say so. PET-MAD ran with D3 dispersion. The slab is Ir150, with its lowest 100 atoms held, in a cell of 1.61 nm² by 30 Å, with a dipole correction. Its k-mesh is 2×2 shifted for structures and 3×3 shifted for energies, which are extrapolated from a Gaussian smearing of 0.2 eV. Each energy had a search for lower electronic states. rev-vdW-DF2's also tested for a magnet, and the other methods have spin only where it found one. In a bond or a structure the slab's atoms are marked (s) and the layer's (l), and z is from the slab's highest atom under the layer alone. Atoms count as bonded within 1.22 times the sum of their covalent radii plus 0.1 Å, and hollows of different stacking aren't told apart. Wavenumbers are with the slab held still, so by the reduced mass the stretch of a bond to one of its atoms is too low, by up to about half where that atom is much the lighter. The layer is held still too, so the stretch of a heavy atom's bond to one of its light atoms can be several times too low. The layer's copies are spectators, and whatever the equation names is added to them. Every structure has that same count, which stay whole on the slab but are arranged anew, and its energy is taken against the layer alone, as its own search arranged it, which needn't be the lowest way. What is added can squeeze the spectators into the rest of a small cell, which can cost more than on a wide face at this coverage. Only a metal atom that is added, bare or in a complex, may bond to spectators, and not if one of its ligands is their like. Any other bond to one counts as another species, and so as another step. Whether such a layer would form, or last at a process's temperature, isn't tested here.", "the_layer_alone_in_rev-vdW-DF2": {"copies_by_their_bonds": {"C to 1 Ir (×2); O to 1 Ir (×2)": 3}}, "known_errors": ["Against 9 binding energies of H, O and small molecules on Ru, Rh and Ir, derived from measurements, the mean absolute error was 0.33 eV (29% of the mean size) in rev-vdW-DF2, 0.49 (43%) in r²SCAN+rVV10, 0.33 (29%) in optB88-vdW and 0.29 (25%) in RPBE. In rev-vdW-DF2, all of them were too strong. RPBE's error is mostly that of NH₃ and two alkanes, which it binds too weakly or not at all. In rev-vdW-DF2, 7 differences between them of over 0.2 eV (0.61 on average) were 25% off, and 100% had the right sign. So rev-vdW-DF2 missed our pass mark (0.2 eV and 25%, with differences under 50% off and 85% right in sign). Trends between faces are barely tested. No measured case had a halogen, a precursor or a large ligand, or was on Mo or a compound.", "That check is of clean faces. Among spectators only two values were checked, water's binding among O on Ru and CO's barrier to burning among O on Rh (with 0.44 of a layer, against the measured 0.5), and the mean absolute error was 0.18 eV (20% of the mean size) in rev-vdW-DF2, 0.33 (37%) in r²SCAN+rVV10, 0.18 (21%) in optB88-vdW and 0.27 (30%) in RPBE. These are too few for a pass.", "A lower arrangement may exist. A fragment that is no step's reactant has seldom had such a start.", "Of 161 random states and tops on covered faces, a search twice as long from another seed found one lower by over 0.1 eV for 29 (18%), by 1.12 eV at most, and only a higher one for 25. It found one for 1 of the 2 that had none.", "In 14 random cases with no spin in the narrower cells, VASP's r²SCAN+rVV10 gave the saddles' heights over their two ends within 0.008 eV of this program's on average (1.0% of their mean size), and 0.04 eV at worst."], "search": "The learned potential PET-MAD relaxed 73 starts, and then 32 changes to the lowest. Some were set aside, as it bonded to a spectator (7 starts); a spectator broke up (5 starts). Another learned potential relaxed the lowest again. DFT relaxed 4 of the proposed structures.", "reaction": "NH3(g) → N* + 1.5 H2(g)", "its_energy_eV": {"covered": {"rev-vdW-DF2": 0.59, "r²SCAN+rVV10": 0.61, "optB88-vdW": 0.6, "RPBE": 1.06, "range": "0.47 eV, 66% of their mean size (0.02 eV without RPBE)", "signs": "agree"}, "clean": {"rev-vdW-DF2": 0.49, "r²SCAN+rVV10": 0.52, "optB88-vdW": 0.51, "RPBE": 0.91}}, "rise_from_the_clean_face_eV": {"rev-vdW-DF2": 0.09, "r²SCAN+rVV10": 0.09, "optB88-vdW": 0.09, "RPBE": 0.15, "range": "0.06 eV, 57% of their mean size (0.00 eV without RPBE)", "signs": "agree"}, "in_rev-vdW-DF2": {"bonded": "N to 3 Ir", "bonded_on_the_clean_face": "N to 3 Ir", "bonds_to_the_slab_Å": {"N1–Ir(s)": [1.95, 1.95, 1.95]}, "bader_charge_e": -0.73, "work_function_eV": {"the_layer_alone": 6.14, "with_it": 6.16}, "wavenumbers_cm-1": "461 471 539", "to_the_nearest_spectators_Å": ["N1–F(l) 3.28", "N1–F(l) 3.36", "N1–F(l) 4.63"], "structure_Å": "N1 0.00 0.00 1.01; Ir(s) -1.42 -0.81 -0.04; Ir(s) 1.42 -0.82 -0.04; Ir(s) 0.01 1.64 -0.05; F(l) 1.69 1.69 3.25; F(l) -2.72 0.24 2.96; F(l) -2.25 3.14 3.56"}, "notes": ["Some of the clean face's values are from a cell of another width."], "run_times": ["a search for a fragment's layers with the learned potential PET-MAD (234 atoms): 5,997 s on 16 vCPUs (AMD EPYC).", "anneals by molecular dynamics, and relaxations with a learned potential, and not DFT (192 atoms): 169 s on one shared H100.", "relaxations with a learned potential, and not DFT, 2 runs (192 to 193 atoms): 2 to 3 s each on one shared H100.", "rev-vdW-DF2 relaxation of a slab in our DFT code, 8 runs (192 to 193 atoms): 458 to 2,668 s each on 16 vCPUs (AMD EPYC, Intel Xeon).", "a run of our DFT code that needed more memory, 3 runs (192 to 193 atoms): 342 to 481 s each on 16 vCPUs (AMD EPYC).", "a run of our DFT code that needed more memory (192 atoms): 1,212 s on 32 vCPUs (AMD EPYC).", "rev-vdW-DF2 single point on a slab in our DFT code, with a search for lower electronic states (192 atoms): 1,584 s on 60 vCPUs (Intel Xeon).", "a search for a fragment's poses with the learned potential PET-MAD (151 atoms): 72 s on 16 vCPUs (AMD EPYC).", "a search for a fragment's poses among spectators with the learned potential PET-MAD (193 atoms): 860 s on 16 vCPUs (Intel Xeon).", "rev-vdW-DF2 single point on a slab in our DFT code, with a search for lower electronic states, 2 runs (192 to 193 atoms): 988 to 1,171 s each on 32 vCPUs (AMD EPYC).", "r²SCAN+rVV10 single point on a slab in our DFT code, with a search for lower electronic states, 2 runs (192 to 193 atoms): 882 to 1,039 s each on 16 vCPUs (AMD EPYC).", "optB88-vdW single point on a slab in our DFT code, with a search for lower electronic states, 2 runs (192 to 193 atoms): 357 to 545 s each on 16 vCPUs (AMD EPYC, Intel Xeon).", "RPBE single point on a slab in our DFT code, with a search for lower electronic states, 2 runs (192 to 193 atoms): 199 to 304 s each on 16 vCPUs (AMD EPYC).", "rev-vdW-DF2 single point on a slab in our DFT code, with a search for lower electronic states (192 atoms): 203 s on 16 vCPUs (AMD EPYC).", "rev-vdW-DF2 force constants of an adsorbate by finite differences in our DFT code (193 atoms): 415 s on 16 vCPUs (AMD EPYC)."]}